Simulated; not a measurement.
{"formula": "MgAu2Ga", "space_group": "P6_3/mmc", "property": "electric field gradients and quadrupole couplings", "method": {"name": "r²SCAN", "program": "dft", "known_error": "These runs use's own PAW data, which differ from the ground state's."}, "notes": ["The gradients are for atoms at rest. Vzz is the tensor's principal value of largest size. A coupling is the size of eQVzz/h, for the isotope's tabulated quadrupole moment Q (Stone, IAEA, INDC(NDS)-0833, 2021).", "Spin–orbit coupling is left out, which can move the gradients at and beside Au. In our tests it moved some heavy elements' by next to nothing, and Bi's in Bi₂Se₃ by over half."], "caution": "Some of these results are doubtful; see the notes after them.", "values": {"sites": {"Mg": {"Vzz_1e21_V_per_m2": -0.3, "asymmetry": 0.0, "isotope": "25Mg", "quadrupole_coupling_size_MHz": 1.46, "highest_NQR_line_MHz": 0.439}, "Au": {"Vzz_1e21_V_per_m2": -10.4, "asymmetry": 0.0, "Vzz_axis": "along c (along its bonds to Au and Mg)", "isotope": "197Au", "quadrupole_coupling_size_MHz": 137, "highest_NQR_line_MHz": 68.7}, "Ga": {"Vzz_1e21_V_per_m2": 12.4, "asymmetry": 0.0, "isotope": "69Ga", "quadrupole_coupling_size_MHz": 51.3, "highest_NQR_line_MHz": 25.6}}}, "structure": {"cell": {"a": 4.387, "c": 8.68}, "sites": [["Mg", "2c", "1/3", "2/3", 0.25], ["Au", "4f", "1/3", "2/3", 0.5896], ["Ga", "2a", 0, 0, 0]], "relaxed_in": "r²SCAN", "starting_structure": "a measured one from the Crystallography Open Database"}, "ground_state": {"method": "r²SCAN", "program": "dft", "energy_above_hull_meV_per_atom": 0, "magnetic_order": "none"}, "notes_on_the_results": {"notes": ["By Löwdin's projections in the DFT code, Au's d orbitals hold 9.69 electrons, and dxy + dx²−y² − (dxz + dyz)/2 − dz² is −0.05, with z along the axis of Vzz. These counts move charge from anions to cations, so they compare only between sites with like neighbours, and to about 0.03 electron. A positive imbalance makes Vzz more positive, but uneven p orbitals, which aren't counted, often outweigh it.", "The gradient at Au is less sure than the known error says. Those of linear gold(I) were 11 to 38% too small, and those of square-planar gold(III) up to 1.9 mm/s off, most of all where the measured one is near zero.", "At Mg and Ga, a coarser mesh of k-points may change the gradient by up to a quarter, or by 0.04 × 10²¹ V/m² where it is small."]}, "run_times": {"this_property": ["r²SCAN single point with electric field gradients (8 atoms, 3,610 k-points): 49 s on 4 vCPUs (Intel Xeon).", "r²SCAN single point with electric field gradients on a coarser k-mesh as a check (8 atoms, 1,800 k-points): 26 s on 4 vCPUs (Intel Xeon).", "r²SCAN single point (8 atoms, 726 k-points): 12 s on 4 vCPUs (AMD EPYC).", "Together these used 5.8 vCPU-minutes."]}}